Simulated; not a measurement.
{"formula": "Zn2VO4", "space_group": "C2/m", "property": "lattice thermal conductivity", "of": {"temperature_K": 600}, "method": {"name": "the phonons' Boltzmann equation with three-phonon, four-phonon and isotope scattering but none by spins, and wave-like tunnelling between branches, on forces from r²SCAN+U", "program": "The DFT code, phono3py 4.13 and FourPhonon 1.3, with our own scripts for the force constants", "known_error": "In our tests near 300 K, some in PBEsol, crystals that were too anharmonic for this method or had imaginary modes came out at 0.3 to 4 times the measured value."}, "notes": ["The crystal is taken as perfectly ordered, and any mixing of its elements on one kind of site, as in a solid solution, would usually lower the conductivity, and greatly if their masses differ widely.", "The forces are those of the ferromagnetic state that was calculated, at 0 K. Heat that the spins carry is left out, and so is their scattering of phonons. That scattering would lower the lattice's part, above all where the spins are disordered. In our test at 300 K, MnF₂, MnO and MnTe, and NiO and Fe₂O₃ with a U, came out at 0.7 to 1.4 times their measured conductivities, but Cr₂O₃ at 3.4 times.", "An element's sites are numbered in the order in which the structure lists them.", "Wavevectors q are in the reciprocal axes of the conventional cell.", "The remaining notes are on the crystal's structure and ground state.", "r²SCAN+U can choose the wrong magnetic order, or give one to a crystal that really has none.", "A U can give moments to a compound with one d electron that really has none, as it does the metal SrVO₃, and VO₂, whose ions really pair."], "caution": "Some of these results are doubtful; see the notes after them.", "values": {"conductivity_W_per_m_K": null}, "structure": {"cell": {"a": 10.351, "b": 3.064, "c": 5.082, "beta": 114.78}, "sites": [["Zn", "4i", 0.3168, 0, 0.3391], ["V", "2a", 0, 0, 0], ["O", "4i", 0.1265, 0, 0.3917], ["O", "4i", 0.3902, 0, 0.0557]], "relaxed_in": "r²SCAN+U (U = 1 eV on V)", "starting_structure": "a calculated one from the Alexandria database"}, "ground_state": {"method": "r²SCAN+U", "program": "dft", "energy_above_hull_meV_per_atom": 73, "magnetic_order": "ferromagnetic"}, "notes_on_the_results": {"notes": ["The conductivity isn't settled, since at 600 K the calculated widths of its phonons are on average 13.2% of their frequencies, and we trust this perturbation theory only up to 8%. The fitted force constants give no imaginary phonon.", "The solution itself came to 2.60 W/(m K), as a mean over directions. That and the figures below may be far off, and count as no values. In our tests, crystals that were too anharmonic mostly came out at 0.4 to 0.9 times their measured conductivities, but CuI at 4 times. The force constants were fitted to the forces in 206 randomly displaced supercells, with Born charges found by perturbation theory with PBEsol+U, on the crystal as relaxed in that, with a U of 2.4 eV on V.", "By direction, the solution came to 1.71 W/(m K) along a, 3.74 along b and 2.28 along c, and its principal values are 1.70, 2.35 and 3.74. The lowest lies 5° from a.", "The heat capacity is 3.69 MJ/(m³ K). In displacements as large as classical thermal motion's, the cubic forces are 24% of the harmonic ones. The strongest bonds set that figure, which says little of a loosely held atom. Over all the modes, most of which carry little heat, the phonons' widths are on average 13.2% of their frequencies. Four-phonon collisions make 25% of the scattering of those that carry the heat.", "Half of the heat is carried by phonons below 95 cm⁻¹, and nine tenths below 377, in a spectrum that reaches 750. Half is carried by free paths of over 1.6 nm, in modes that hold 3.9% of the heat capacity. Half is carried by phonons that are faster than 3.0 km/s, and half by those that live longer than 0.56 ps. These medians follow whichever modes still carry the heat, so more scattering can raise them. Those figures are of the mean over directions. In the worst one, half of the heat is carried by modes that hold 1.1% of the heat capacity, and the carriers' velocities have a median component that way of 1.9 km/s, and their lifetimes a median of 0.64 ps. In the best, those are 2.8%, 2.8 km/s and 0.51 ps.", "By frequency, in steps of 100 cm⁻¹ from zero, the shares of the heat are 52, 22, 11, 7, 3 and 3%, with 3% above 600. By branch, counted from the lowest at each wavevector, the first 6 carry 11, 27, 17, 7, 4 and 5%, and the other 15 together 29%.", "These are the 8 modes with the largest shares of the heat on this mesh of 1,530 wavevectors, each with its number of equivalent wavevectors, its frequency, speed and lifetime, and their joint share: branch 2 at q = (0, 1/17, 0), ×2, 25 cm⁻¹, 3.8 km/s, 35 ps, 3.8%; branch 2 at q = (1/5, 1/17, 0), ×4, 36 cm⁻¹, 3.9 km/s, 10 ps, 2.1%; branch 2 at q = (1/5, 0, −1/9), ×2, 26 cm⁻¹, 3.0 km/s, 23 ps, 1.8%; branch 3 at q = (0, 0, 1/9), ×2, 51 cm⁻¹, 7.1 km/s, 4.0 ps, 1.7%; branch 2 at q = (0, 1/17, 1/9), ×4, 36 cm⁻¹, 3.4 km/s, 9.9 ps, 1.7%; branch 3 at q = (0, 1/17, 1/9), ×4, 63 cm⁻¹, 5.7 km/s, 2.9 ps, 1.4%; branch 3 at q = (1/5, 0, 0), ×2, 31 cm⁻¹, 5.4 km/s, 5.7 ps, 1.3%; branch 3 at q = (0, 1/17, 0), ×2, 42 cm⁻¹, 5.8 km/s, 4.4 ps, 1.1%. The modes nearest Γ also stand for the longer waves that the mesh misses, so their shares, and those of the lowest frequencies, depend on the mesh. The four-phonon rates are sampled at random, so the lifetime and share of a mode that is scattered mostly that way can be far off.", "It would be 27% higher without four-phonon scattering, the same with one isotope of each element, and 1% lower by relaxation times, which treat every collision as resisting the flow. Tunnelling between modes gives 36% of it, or 0.92 W/(m K), which is left out of the shares of the heat above. Our own correction for the longest sound waves, which phono3py's mesh samples poorly, gives 6% of the conductivity. In grains of 100 nm, whose walls scatter every phonon, it is 2.44 W/(m K), or 94% as much. That includes 0.92 W/(m K) of tunnelling, which was calculated again with the walls' scattering added to the modes' widths. Of the heat in those grains, tunnelling aside, half is carried below 112 cm⁻¹ and nine tenths below 392, and the lowest three branches carry 51%. With tunnelling, the conductivity within such a grain is 1.58 W/(m K) along a, 3.50 along b and 2.12 along c. Tunnelling isn't calculated again for the mean values without four-phonon scattering and with one isotope of each element, but is held at 0.92 W/(m K).", "By the fitted force constants, the lowest optical mode at Γ is 71 cm⁻¹, with 66% of its kinetic energy on O (43% on O2 and 22% on O1) and 33% on Zn; and the lowest mode of the waves that double the cell, at the zone-boundary point q = (1, 0, 0), is 47 cm⁻¹, with 54% of its kinetic energy on Zn, 23% on O (12% on O2 and 11% on O1) and 23% on V. A mode can be low because its atoms are heavy, so these shares needn't show which atom is held most loosely.", "At 600 K its phonons are strongly damped. Heat then also shifts their frequencies, which is left out, and can change the value by a third or more.", "A separate calculation of its harmonic spectrum, by frozen waves, found no imaginary mode at its own wavevectors.", "The remaining notes are on the crystal's structure and ground state.", "The crystal's relaxation moved far from the starting structure.", "Another structure of this formula, one from the Materials Project in space group Imma, lies 52 meV per atom below the crystal."]}, "run_times": {"this_property": ["Drawing of randomly displaced supercells: 1 s on 4 vCPUs (AMD EPYC).", "r²SCAN+U single point, 164 runs (spin-polarised): from 7 s (28 atoms, 18 k-points) to 50 s (35 atoms, 48 k-points) on 16 vCPUs, summing to 48 min.", "r²SCAN+U single point, 46 runs (21 atoms, spin-polarised): from 22 s (18 k-points) to 60 s (3×3×3 k-mesh) on 4 vCPUs (AMD EPYC), summing to 25 min.", "PBEsol+U single point, 5 runs (7 atoms, spin-polarised): from 5 s (64 k-points, light settings) to 16 s (512 k-points) on 4 vCPUs (AMD EPYC), summing to 47 s.", "PBEsol+U search for the lowest filling of the orbitals, 2 runs (7 atoms, 36 k-points, spin-polarised, light settings): 3 to 11 s each on 4 vCPUs (AMD EPYC).", "PBEsol+U relaxation, 2 runs (7 atoms, 135 k-points, spin-polarised): 10 s (2 steps) and 33 s (15 steps) on 4 vCPUs (AMD EPYC).", "PBEsol+U single point with band energies, 3 runs (7 atoms, 512 k-points, spin-polarised): from 15 s (bands at 45 k-points) to 22 s (bands at 182 k-points) on 4 vCPUs (AMD EPYC), summing to 54 s.", "PBEsol+U DFPT permittivity and Born charges with their ground state (7 atoms, 288 k-points, further k-points of its own for the field's response, spin-polarised): 19 s on 16 vCPUs (AMD EPYC).", "phono3py and FourPhonon, phonon Boltzmann transport with three-phonon scattering and randomly sampled four-phonon processes, after a fit of force constants to given forces (7 atoms, 1,530 three-phonon q-points): 6.0 min on 16 vCPUs (AMD EPYC).", "Together these used 16 vCPU-hours."]}}